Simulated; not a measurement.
{"material": "amorphous Si₇₄Ti₁₅B₁₁ oxide", "family": "silicate glasses and oxynitrides", "design": {"base": "Si", "second": "Ti", "second_percent": 15, "third": "B", "third_percent": 11, "fourth": null, "fourth_percent": 0, "nitrogen": 0}, "nominal_atomic_percent": {"B": 3.74, "O": 66.04, "Si": 25.13, "Ti": 5.09}, "method": "One cell of this glass, which learned potentials quenched from the melt and DFT then relaxed. One cell's values scatter about the glass's. Springs kept the hot anions from pairing. So fast a quench leaves more disorder than a real glass has, and the composition may really crystallise or unmix. VASP then calculated the cells in r²SCAN+rVV10 at one k-point, without spin. A cell counts as relaxed if no force is over 0.15 eV/Å. A learned potential proposes how the ions follow a strain or a field, and directions in which it slides are pinned. That can leave one cell's modulus a fifth too high. The moduli are Voigt's averages, an upper bound. Neighbours are counted within 1.32 times the cation's usual distance to its three nearest anions, and their means are over the cations. The mean bond length averages each kind of bond's median. The formation energy is from the elements' crystals and molecules, whose runs had their own cutoff and k-meshes, with no correction. The electrons' responses are plain r²SCAN's. The spectrum is of independent electrons on a finer mesh, with the empty bands raised by HSE06's shift. Tauc's line is fitted where α is 30,000 to 200,000 per cm, and no gap is given where it ends well below the cells' lowest transitions. The index is at 633 nm, from ε∞ in a finite field, with that spectrum's dispersion.", "check_against_measurements": {"summary": "Against measurements on dense films and bulk glasses of oxides and oxynitrides, this method's mean error, and its root-mean-square error in a change, were: density 1% low and 5% (45 cases); Young's modulus 18% low and 21% (29 cases); index 1% high and 3% (34 cases); dielectric constant κ 3% low and 37% (76 cases); Tauc gap 13% low and 23% (31 cases, and 1 with no value). Over amorphous materials of all sorts, they were 1% high and 2% for 50 bond lengths, and 1% high and 13% for 53 coordination numbers. No formation energy or thermal conductivity was compared.", "properties": {"density": {"bar": "met", "least_change_taken_as_resolved": "12%"}, "Young's modulus": {"bar": "missed, with an error in a change of 21% (23% among films), against a bar of 11% and 64% for predicting no change", "least_change_taken_as_resolved": "26%"}, "refractive index": {"bar": "missed, with an error in a change of 4.1% among films, against a bar of 3.5% and 19% for predicting no change", "least_change_taken_as_resolved": "7%"}, "dielectric constant κ": {"bar": "missed, with an error in a change of 37% (45% among films), against a bar of 15% and 90% for predicting no change", "least_change_taken_as_resolved": "57%"}, "Tauc gap": {"bar": "missed, with an error in a change of 23%, against a bar of 9% and 39% for predicting no change", "least_change_taken_as_resolved": "26%"}, "mean bond length": {"bar": "missed, with an error in a change of 2.7% among films, against a bar of 2% and 22% for predicting no change", "least_change_taken_as_resolved": "4%"}, "mean coordination number": {"bar": "missed, with an error in a change of 13% (15% among films), against a bar of 10% and 69% for predicting no change", "least_change_taken_as_resolved": "17%"}}}, "atoms_in_the_cell": {"B": 4, "O": 66, "Si": 25, "Ti": 5}, "density_g_per_cm3": 2.471, "youngs_modulus_gpa": 67.698, "mean_coordination": 4.059, "mean_bond_length_angstrom": 1.642, "formation_energy_ev_per_atom": -2.964, "static_dielectric_constant": 5.181, "refractive_index": 1.588, "tauc_gap_ev": 5.03, "bulk_modulus_gpa": 38.602, "shear_modulus_gpa": 28.027, "electronic_dielectric_constant": 2.473, "hse06_gap_between_levels_at_gamma_ev": 5.268, "failures": [], "structure_from_the_learned_potential": {"cubic_cell_side_angstrom": 11.075, "positions_angstrom": {"B": [[4.014, 5.753, 7.628], [7.738, 7.087, 9.853], [6.86, 5.259, 0.128], [9.734, 7.88, 0.12]], "O": [[10.268, 10.24, 2.755], [4.993, 4.931, 8.06], [10.949, 7.465, 0.472], [1.282, 7.443, 6.143], [9.641, 4.515, 10.632], [3.26, 7.93, 4.642], [7.693, 2.028, 10.333], [4.656, 9.44, 9.95], [7.126, 3.1, 7.537], [9.295, 3.103, 5.655], [9.202, 7.458, 9.994], [0.294, 1.785, 8.633], [1.871, 3.405, 2.922], [1.951, 7.374, 1.669], [7.019, 3.444, 3.819], [0.618, 10.845, 10.366], [8.065, 0.065, 0.929], [9.788, 8.283, 5.458], [5.368, 6.357, 4.215], [4.287, 6.585, 6.58], [2.903, 0.749, 9.925], [7.358, 6.474, 0.052], [4.905, 2.285, 9.856], [4.179, 7.485, 0.525], [6.527, 4.468, 10.124], [1.085, 6.019, 3.537], [10.357, 5.498, 5.562], [0.132, 5.273, 1.502], [4.361, 0.607, 7.751], [11.054, 10.48, 7.651], [3.21, 9.379, 6.911], [7.772, 5.839, 3.504], [7.654, 10.078, 5.516], [0.023, 2.788, 1.011], [2.798, 5.774, 8.199], [0.268, 1.487, 3.283], [10.54, 7.654, 2.966], [6.953, 5.004, 5.988], [2.778, 2.627, 8.128], [9.0, 8.647, 0.967], [5.756, 9.484, 7.627], [6.782, 1.406, 5.5], [7.934, 6.087, 8.762], [6.848, 10.736, 9.685], [1.29, 9.824, 5.268], [1.964, 1.147, 1.29], [9.37, 0.188, 9.554], [8.692, 1.212, 3.169], [3.122, 5.131, 4.723], [2.441, 7.97, 9.674], [9.654, 4.474, 7.855], [5.014, 10.563, 5.4], [6.901, 8.108, 9.486], [1.451, 1.105, 6.37], [6.4, 1.902, 1.556], [0.717, 3.569, 6.686], [6.621, 4.551, 1.329], [10.239, 0.23, 5.205], [2.476, 5.627, 10.797], [8.197, 8.718, 3.427], [0.456, 6.179, 9.089], [7.309, 7.488, 5.576], [3.393, 5.326, 2.164], [9.007, 3.975, 2.078], [2.709, 9.814, 0.512], [6.483, 11.011, 3.261]], "Si": [[0.446, 10.924, 6.133], [6.483, 11.025, 4.89], [2.311, 4.909, 3.334], [8.039, 0.438, 10.411], [8.263, 8.67, 5.057], [6.081, 9.413, 9.203], [2.027, 0.12, 0.026], [7.395, 0.807, 2.232], [1.078, 2.224, 2.114], [6.851, 6.153, 4.818], [2.01, 6.413, 9.44], [4.555, 10.299, 6.932], [10.295, 4.119, 6.422], [9.478, 8.868, 2.491], [10.099, 0.539, 3.612], [1.333, 2.296, 7.471], [3.79, 1.593, 8.899], [3.976, 6.502, 5.005], [2.319, 8.665, 5.766], [7.592, 4.43, 2.7], [0.459, 6.806, 1.911], [10.21, 4.132, 1.017], [3.07, 6.41, 1.02], [3.481, 8.688, 10.714], [10.89, 0.275, 9.044]], "Ti": [[9.821, 5.628, 9.229], [6.777, 4.732, 8.012], [11.048, 7.011, 4.969], [6.228, 2.774, 11.0], [7.466, 3.046, 5.63]]}}, "structure_relaxed_by_dft": {"cubic_cell_side_angstrom": 11.11, "positions_angstrom": {"B": [[3.993, 5.732, 7.682], [7.755, 7.089, 9.879], [6.85, 5.289, 0.176], [9.754, 7.894, 0.132]], "O": [[10.27, 10.257, 2.766], [4.99, 4.904, 8.073], [10.982, 7.513, 0.494], [1.289, 7.469, 6.148], [9.633, 4.513, 10.687], [3.28, 7.932, 4.659], [7.702, 2.018, 10.302], [4.681, 9.44, 9.951], [7.176, 3.113, 7.581], [9.322, 3.126, 5.666], [9.223, 7.455, 10.043], [0.3, 1.786, 8.609], [1.87, 3.428, 2.91], [1.932, 7.432, 1.714], [7.033, 3.468, 3.861], [0.626, 10.907, 10.365], [8.133, 0.099, 0.908], [9.818, 8.311, 5.478], [5.385, 6.339, 4.3], [4.233, 6.585, 6.638], [2.917, 0.738, 9.89], [7.35, 6.505, 0.049], [4.932, 2.278, 9.826], [4.169, 7.544, 0.561], [6.509, 4.478, 10.212], [1.074, 6.034, 3.553], [10.385, 5.525, 5.594], [0.085, 5.312, 1.519], [4.384, 0.612, 7.727], [11.106, 10.508, 7.65], [3.242, 9.415, 6.896], [7.809, 5.863, 3.581], [7.702, 10.125, 5.519], [11.105, 2.812, 1.036], [2.793, 5.755, 8.293], [0.323, 1.44, 3.253], [10.554, 7.674, 2.996], [6.997, 5.025, 6.062], [2.793, 2.63, 8.106], [9.004, 8.649, 0.987], [5.789, 9.529, 7.636], [6.828, 1.416, 5.532], [7.959, 6.058, 8.809], [6.891, 10.722, 9.735], [1.298, 9.839, 5.269], [1.984, 1.204, 1.218], [9.406, 0.192, 9.547], [8.768, 1.252, 3.147], [3.112, 5.131, 4.757], [2.451, 7.99, 9.716], [9.727, 4.469, 7.896], [5.065, 10.599, 5.389], [6.923, 8.1, 9.458], [1.472, 1.093, 6.361], [6.474, 1.944, 1.53], [0.724, 3.565, 6.659], [6.625, 4.631, 1.397], [10.292, 0.239, 5.2], [2.471, 5.672, 10.89], [8.206, 8.719, 3.454], [0.444, 6.2, 9.185], [7.324, 7.53, 5.629], [3.392, 5.39, 2.213], [9.006, 4.005, 2.103], [2.727, 9.878, 0.478], [6.56, 11.092, 3.26]], "Si": [[0.459, 10.95, 6.129], [6.536, 11.081, 4.893], [2.306, 4.925, 3.36], [8.081, 0.43, 10.415], [8.289, 8.697, 5.086], [6.111, 9.42, 9.212], [2.043, 0.145, 11.089], [7.465, 0.845, 2.215], [1.091, 2.239, 2.094], [6.879, 6.174, 4.892], [2.006, 6.43, 9.515], [4.591, 10.334, 6.919], [10.333, 4.134, 6.441], [9.483, 8.882, 2.513], [10.156, 0.541, 3.604], [1.346, 2.295, 7.449], [3.804, 1.592, 8.874], [3.973, 6.497, 5.053], [2.335, 8.686, 5.771], [7.6, 4.469, 2.746], [0.441, 6.837, 1.935], [10.212, 4.155, 1.045], [3.062, 6.476, 1.071], [3.497, 8.729, 10.741], [10.929, 0.28, 9.037]], "Ti": [[9.854, 5.615, 9.279], [6.778, 4.728, 8.077], [11.076, 7.034, 4.989], [6.245, 2.752, 10.986], [7.497, 3.067, 5.667]]}}, "run_times": ["melt and quench on the learned potential PET-MAD-S 1.6 (with VASP's single points, to correct its pressure), 6 runs (100 to 101 atoms): 5,429 to 6,992 s each on 4 vCPUs (AMD EPYC).", "r²SCAN+rVV10 relaxation in VASP, 6 runs (100 to 101 atoms): 434 to 1,017 s each on 16 vCPUs (AMD EPYC, Intel Xeon).", "r²SCAN response to a field in VASP, 4 runs (100 atoms): 1,118 to 1,840 s each on 16 vCPUs (AMD EPYC, Intel Xeon).", "r²SCAN response to a field in VASP (again, by damped steps, as the Born charges had missed their sum rule), 2 runs (100 atoms): 2,471 to 2,937 s each on 16 vCPUs (AMD EPYC).", "r²SCAN+rVV10 force constants in VASP, 4 runs (100 atoms): 482 to 1,078 s each on 16 vCPUs (AMD EPYC, Intel Xeon).", "r²SCAN+rVV10 elastic constants in VASP, 6 runs (100 to 101 atoms): 1,138 to 1,689 s each on 16 vCPUs (AMD EPYC, Intel Xeon).", "HSE06 levels in VASP, 4 runs (100 atoms): 153 to 273 s each on 16 vCPUs (AMD EPYC, Intel Xeon).", "r²SCAN optical spectrum in VASP, 4 runs (100 atoms): 602 to 825 s each on 16 vCPUs (AMD EPYC)."]}